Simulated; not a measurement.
{"formula": "Rb5KI6", "space_group": "C2/m", "property": "refractive index and optical absorption", "method": {"name": "r²SCAN with spin–orbit coupling, by independent particles, with the shift that would give HSE06's gap without the coupling, and without excitons, local fields or phonons", "program": "dft", "known_error": "In our tests it missed 15 measured gaps of compounds of Tl, Pb or Bi by 0.4 eV on average, mostly too low, and eight refractive indices were 4% too high."}, "notes": ["Each transition is smeared by 0.1 eV, which limits how well an onset is placed.", "The onsets rest on HSE06's gap, which is too narrow in such halides, and leave out excitons, which lower a real edge and so take back part of that error. In our tests on five, that gap lay from 1.5 eV under the measured edge of absorption to 0.3 above it.", "The remaining notes are on the crystal's structure and ground state.", "The gap of a halide in r²SCAN+rVV10 is typically 25 to 35% too narrow, by our tests.", "With spin–orbit coupling a gap in r²SCAN+rVV10 is usually too narrow, so it needn't be nearer the real one than the gap without."], "values": {"refractive_index_at_long_wavelengths": 1.7, "electronic_permittivity": 2.9, "refractive_index_at_589_nm": 1.74, "birefringence_at_long_wavelengths": 0.0, "birefringence_at_589_nm": 0.0, "abbe_number": 26, "onset_of_direct_absorption_at_1_per_μm_eV": 4.71, "onset_above_band_gap_eV": 0.09, "onset_of_direct_absorption_at_10_per_μm_eV": 5.6, "direct_absorption_at_589_nm_per_μm": 0, "efficiency_of_an_ideal_solar_cell_0.5_μm_thick_by_direct_absorption_percent": 0.0}, "structure": {"cell": {"a": 8.884, "b": 15.39, "c": 8.885, "beta": 109.5}, "sites": [["Rb", "2a", 0, 0, 0], ["Rb", "4g", 0, 0.3313, 0], ["Rb", "4h", 0, 0.1662, 0.5], ["K", "2d", 0, 0.5, 0.5], ["I", "4i", 0.2561, 0, 0.7469], ["I", "8j", 0.2451, 0.3367, 0.7456]], "relaxed_in": "r²SCAN+rVV10", "starting_structure": "a calculated one from the Alexandria database"}, "ground_state": {"method": "r²SCAN+rVV10", "program": "dft", "energy_above_hull_meV_per_atom": 1, "magnetic_order": "none"}, "notes_on_the_results": {"notes": ["Every transition is moved up by 0.38 eV, which without the coupling would make the least direct gap 4.93 eV, as in HSE06. The coupling narrows r²SCAN's least direct gap by 0.31 eV, to 4.24 eV, which the shift makes 4.62 eV. It narrows r²SCAN's band gap by 0.31 eV, and the same change turns the 4.93 eV in HSE06 into 4.62 eV.", "Up to 12 eV, the mean ε₂, smoothed by 0.1 eV, has peaks of 4.6 at 6.9 eV, 4.5 at 8.5 eV and 1.1 at 11.3 eV.", "Without the coupling, by the same functional and shift, absorption would reach 1 per μm at 4.99 eV, which is 0.06 eV above its band gap of 4.93 eV; the index at 589 nm would be 1.74; the Abbe number would be 27.3; a film's efficiency would be 0.0%."]}, "run_times": {"this_property": ["r²SCAN single point, 2 runs (12 atoms): 15 s (3×3×3 k-mesh) and 31 s (80 k-points) on 4 vCPUs (Intel Xeon).", "r²SCAN single point with band energies (12 atoms, 3×3×3 k-mesh, bands at 48 k-points): 16 s on 16 vCPUs (Intel Xeon).", "r²SCAN single point with band energies (12 atoms, 3×3×3 k-mesh, bands at 5 k-points): 17 s on 4 vCPUs (Intel Xeon).", "HSE06 single point with band energies (12 atoms, 12 k-points, bands at 3 k-points): 24 s on 16 vCPUs (Intel Xeon).", "r²SCAN+SOC single point with band energies (12 atoms, 3×3×3 k-mesh, with a search for the band edges over many further k-points): 21 s on 16 vCPUs (Intel Xeon).", "r²SCAN+SOC single point with independent-particle optics (12 atoms, 36 k-points, 288-point k-mesh for the optics, 342 bands): 16 min on 16 vCPUs (Intel Xeon).", "r²SCAN single point with independent-particle optics (12 atoms, 36 k-points, 288-point k-mesh for the optics, 171 bands): 89 s on 16 vCPUs (Intel Xeon).", "r²SCAN single point with independent-particle optics (12 atoms, 36 k-points, 171 bands, k·p interpolation between the k-points): 3.1 min on 4 vCPUs (Intel Xeon).", "Together these used 5.3 vCPU-hours."]}}